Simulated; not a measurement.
{"formula": "Ni5Pt4Cu4", "space_group": "I4/m", "property": "plasma frequency and Fermi velocity", "method": {"name": "r²SCAN", "program": "The DFT code and BoltzTraP2 26.3.1", "known_error": "In our tests on 28 metals, its plasma frequencies missed the measured ones by 13% in the median and were mostly too high, most of all in the magnets Fe and FeSn, at 1.7 and 2.6 times the measured."}, "notes": ["BoltzTraP2 interpolated the bands from 3515 irreducible k-points. The sums over the Fermi surface are at 300 K, without spin–orbit coupling. The plasma frequency is Drude's, unscreened. All electrons are taken to have one mean free path λ, which isn't calculated. Correlations that make electrons heavier are left out.", "These are the figures of the magnetic order that is given, and can change much with that order.", "The remaining notes are on the crystal's structure and ground state.", "r²SCAN can give a metal moments that are too large, or that the real one lacks, and can choose the wrong order."], "caution": "The crystal's structure or ground state is in some doubt; see the notes after the results.", "values": {"plasma_frequency_eV": 4.09, "rms_fermi_velocity_1e5_m_per_s": 2.93, "resistivity_times_mean_free_path_1e-16_ohm_m2": 12.7, "lowest_plasma_frequency_eV": 3.96, "highest_plasma_frequency_eV": 4.15, "resistivity_times_mean_free_path_along_best_axis_1e-16_ohm_m2": 12.5, "resistivity_times_mean_free_path_along_worst_axis_1e-16_ohm_m2": 13.3, "spin_polarisation_of_current_percent": 60}, "structure": {"cell": {"a": 9.322, "c": 3.72}, "sites": [["Ni", "2a", 0, 0, 0], ["Ni", "8h", 0.3145, 0.4591, 0], ["Pt", "8h", 0.146, 0.2292, 0], ["Cu", "8h", 0.0778, 0.6097, 0]], "relaxed_in": "r²SCAN", "starting_structure": "a calculated one from the Alexandria database"}, "ground_state": {"method": "r²SCAN", "program": "dft", "energy_above_hull_meV_per_atom": 35, "magnetic_order": "ferromagnetic", "kind_of_order_is_decided_in_this_method": false}, "notes_on_the_results": {"notes": ["The plasma frequency is 4.15 eV in the ab plane and 3.96 along c, with a root mean square of 4.09.", "The resistivity times λ is 12.5 × 10⁻¹⁶ Ω m² in the ab plane and 13.3 along c, with a harmonic mean of 12.7.", "The mean plasma frequency is 3.65 eV for the majority spin and 1.83 eV for the minority spin, which add in squares. In these sums the two spins have 0.14 and 0.79 states per eV and atom, with root-mean-square velocities of 6.82 and 1.42 × 10⁵ m/s. With one relaxation time, the current's spin polarisation is 60%, in favour of the majority spin.", "The remaining notes are on the crystal's structure and ground state.", "The magnetic order is undecided, since the lowest states are too close to rank with confidence."]}, "run_times": {"this_property": ["r²SCAN single point with band energies, 24 runs (13 atoms, 648 k-points, spin-polarised): from 28 s (bands at 96 k-points) to 98 s (bands at 320 k-points) on 16 vCPUs, summing to 22 min.", "BoltzTraP2, band interpolation and Boltzmann transport, 4 runs (13 atoms): from 21 s (18 bands, 96 irreducible k-points) to 25 s (19 bands, 1,311 irreducible k-points) on 4 vCPUs (AMD EPYC), summing to 91 s.", "BoltzTraP2, band interpolation and Boltzmann transport (13 atoms, 19 bands, 3,515 irreducible k-points): 60 s on 32 vCPUs (AMD EPYC).", "Together these used 6.5 vCPU-hours."]}}